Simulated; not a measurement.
{"formula": "ScFeBC", "space_group": "P4/nmm", "property": "magnetocrystalline anisotropy and orbital moments", "method": {"name": "r²SCAN with spin–orbit coupling, in the projected form, by second variation, summed by tetrahedra", "program": "dft", "known_error": "On 20 ferromagnetic metals in our tests, given their measured structures and orders, it had the measured easy direction for 16 and the anisotropy constant within a factor of two for 10, but another order can reverse its sign. r²SCAN has no unique form for spins that can tilt. On 60 random magnets with small cells, in the DFT code but with smearing, older PAW data and coarser k-meshes, the spin–orbit part in its multicollinear form, which we trust less, differed from the projected form's by a median of 21%, and had the other sign for 6. In the projected form, second variation came within 10% of self-consistent runs for 56 of the 58 of those that had both."}, "notes": ["The anisotropy is for 0 K, and includes the dipolar energy. We haven't tested the orbital moments against measurements.", "The remaining notes are on the crystal's structure and ground state.", "r²SCAN puts the magnetic metals Cr, Fe and Co too low in energy beside many of their compounds, so one that has been made can seem unstable, most of all where that element is among its competing phases.", "r²SCAN can give a metal moments that are too large, or that the real one lacks, and can choose the wrong order."], "values": {"anisotropy_constant_MJ_per_m3": -0.52, "anisotropy_energy_meV_per_magnetic_atom": -0.14, "easy_plane_at_right_angles_to": "c", "direction_is_clear_of_the_k_point_error": true, "field_that_turns_it_out_of_the_plane_T": 2.4, "spin_magnetisation_T": 0.53, "orbital_moments_μB": {"spins along c": {"Sc": -0.001, "Fe": 0.039}, "spins along a": {"Sc": -0.003, "Fe": 0.055}}}, "structure": {"origin_choice": 2, "cell": {"a": 3.344, "c": 7.8}, "sites": [["Sc", "2c", 0.25, 0.25, 0.3498], ["Fe", "2a", 0.75, 0.25, 0], ["B", "2c", 0.25, 0.25, 0.8221], ["C", "2c", 0.25, 0.25, 0.6347]], "relaxed_in": "r²SCAN", "starting_structure": "a calculated one from the Alexandria database"}, "ground_state": {"method": "r²SCAN", "program": "dft", "energy_above_hull_meV_per_atom": 77, "magnetic_order": "ferromagnetic"}, "notes_on_the_results": {"notes": ["Spin–orbit coupling is added to the collinear state by second variation. In r²SCAN the spin moments within atomic spheres are Sc −0.04, Fe 2.11, B −0.05, C 0.04 μB.", "The spins lie in the plane at right angles to c. Along c they cost 0.141 meV per magnetic atom more, so K = −0.52 MJ/m³, to within about 0.03 from the k-points and how they are summed.", "In meV per magnetic atom, the energy along a less that along c is made of −0.053 from spin–orbit coupling in second variation with smearing, +0.004 from removing the smearing and −0.091 from the dipolar fields between the atoms (without a sample's shape). Half the change in each element's spin–orbit energy is Sc −0.005, Fe −0.048, B +0.000, C −0.001. That splits what two elements cause together equally between them, and would add up to the first part if second order were exact.", "Orbital moments are means over a site's atoms, projected on orthogonalised (Löwdin) atomic orbitals, in second variation, and positive where parallel to the atom's spin.", "As a magnet it has no easy axis, and so no magnetic hardness.", "The dipolar part is summed over the spin density of the run without spin–orbit coupling. It leaves out each atom's field on itself, taking an atom to be all the points that lie nearest to it.", "In its projected form, r²SCAN sees the spin density only along the direction that is being tested, so a tilt of the spins away from that direction has no exchange field.", "The finest k-mesh has 3,456 points. The directions' energies are summed on it by tetrahedra, which have no smearing but converge more slowly with the k-mesh. The density, the spin and orbital moments and the elements' shares have a Gaussian smearing of 0.1 eV. The PAW data and the cutoff, of 561 eV, are the defaults of the DFT code."]}, "run_times": {"this_property": ["r²SCAN single point (8 atoms, 432 k-points, spin-polarised): 16 s on 4 vCPUs (Intel Xeon).", "NumPy and SciPy, dipolar sum over the spin density: 4 s on 4 vCPUs (Intel Xeon).", "r²SCAN single point with force-theorem magnetic anisotropy, continued from the converged state (8 atoms, 432 k-points, 3,456-point k-mesh for the non-self-consistent bands, spin-polarised): 2.1 min on 4 vCPUs (Intel Xeon).", "Together these used 9.9 vCPU-minutes."]}}